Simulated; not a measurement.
{"material": "amorphous La₅₂Nb₃₄Ga₁₄ oxide", "family": "optical oxide films and glasses", "design": {"base": "La", "second": "Ga", "second_percent": 14, "third": "Nb", "third_percent": 34, "fourth": null, "fourth_percent": 0}, "nominal_atomic_percent": {"Ga": 4.93, "La": 18.31, "Nb": 11.97, "O": 64.79}, "method": "One cell of this glass, which learned potentials quenched from the melt and DFT then relaxed. One cell's values scatter about the glass's. Springs kept the hot anions from pairing. So fast a quench leaves more disorder than a real glass has, and the composition may really crystallise or unmix. VASP then calculated the cells in r²SCAN+rVV10 at one k-point, without spin. A cell counts as relaxed if no force is over 0.15 eV/Å. A learned potential proposes how the ions follow a strain or a field, and directions in which it slides are pinned. That can leave one cell's modulus a fifth too high. The moduli are Voigt's averages, an upper bound. Neighbours are counted within 1.32 times the cation's usual distance to its three nearest anions, and their means are over the cations. The mean bond length averages each kind of bond's median. The formation energy is from the elements' crystals and molecules, whose runs had their own cutoff and k-meshes, with no correction. The electrons' responses are plain r²SCAN's. The spectrum is of independent electrons on a finer mesh, with the empty bands raised by HSE06's shift. Tauc's line is fitted where α is 30,000 to 200,000 per cm, and no gap is given where it ends well below the cells' lowest transitions. The index is at 633 nm, from ε∞ in a finite field, with that spectrum's dispersion.", "check_against_measurements": {"summary": "Against measurements on dense films and bulk glasses of oxides and oxynitrides, this method's mean error, and its root-mean-square error in a change, were: density 1% low and 5% (45 cases); Young's modulus 18% low and 21% (29 cases); index 1% high and 3% (34 cases); dielectric constant κ 3% low and 37% (76 cases); Tauc gap 13% low and 23% (31 cases, and 1 with no value). Over amorphous materials of all sorts, they were 1% high and 2% for 50 bond lengths, and 1% high and 13% for 53 coordination numbers. No formation energy or thermal conductivity was compared.", "properties": {"density": {"bar": "met", "least_change_taken_as_resolved": "12%"}, "Young's modulus": {"bar": "missed, with an error in a change of 21% (23% among films), against a bar of 11% and 64% for predicting no change", "least_change_taken_as_resolved": "26%"}, "refractive index": {"bar": "missed, with an error in a change of 4.1% among films, against a bar of 3.5% and 19% for predicting no change", "least_change_taken_as_resolved": "7%"}, "dielectric constant κ": {"bar": "missed, with an error in a change of 37% (45% among films), against a bar of 15% and 90% for predicting no change", "least_change_taken_as_resolved": "57%"}, "Tauc gap": {"bar": "missed, with an error in a change of 23%, against a bar of 9% and 39% for predicting no change", "least_change_taken_as_resolved": "26%"}, "mean bond length": {"bar": "missed, with an error in a change of 2.7% among films, against a bar of 2% and 22% for predicting no change", "least_change_taken_as_resolved": "4%"}, "mean coordination number": {"bar": "missed, with an error in a change of 13% (15% among films), against a bar of 10% and 69% for predicting no change", "least_change_taken_as_resolved": "17%"}}}, "known_limit": "In the comparison with measurements, five of nine films with much La or Zr had a calculated κ of 1.6 to 1.8 times the measured one, though two of LaLuO₃ had a third too little. So a rise in κ that comes from adding either may not be real.", "atoms_in_the_cell": {"Ga": 5, "La": 19, "Nb": 12, "O": 66}, "density_g_per_cm3": 5.665, "youngs_modulus_gpa": 77.531, "mean_coordination": 6.194, "mean_bond_length_angstrom": 2.28, "formation_energy_ev_per_atom": -3.255, "static_dielectric_constant": 20.431, "refractive_index": 2.068, "tauc_gap_ev": 4.816, "bulk_modulus_gpa": 63.275, "shear_modulus_gpa": 29.917, "electronic_dielectric_constant": 4.127, "hse06_gap_between_levels_at_gamma_ev": 4.772, "failures": [], "structure_from_the_learned_potential": {"cubic_cell_side_angstrom": 11.554, "positions_angstrom": {"Ga": [[5.736, 7.343, 11.543], [5.805, 9.158, 2.505], [7.644, 7.515, 7.505], [10.886, 10.955, 3.938], [11.028, 0.929, 6.675]], "La": [[4.884, 5.491, 9.145], [0.647, 4.236, 6.871], [4.244, 3.529, 1.519], [9.421, 8.875, 1.166], [6.423, 9.814, 9.492], [6.683, 1.497, 3.633], [7.901, 4.278, 6.225], [5.071, 10.719, 6.246], [7.7, 3.746, 11.504], [10.529, 6.533, 4.583], [10.191, 0.157, 10.289], [11.234, 5.268, 0.964], [8.093, 9.231, 4.735], [10.703, 9.002, 7.623], [4.873, 1.737, 9.213], [5.09, 6.785, 4.851], [2.171, 10.749, 8.651], [3.096, 7.304, 1.556], [2.28, 1.464, 4.152]], "Nb": [[10.16, 2.787, 3.123], [3.899, 11.02, 0.849], [1.977, 4.859, 3.729], [7.176, 0.408, 0.602], [0.993, 9.653, 0.239], [9.869, 5.912, 9.295], [1.84, 9.167, 4.904], [1.297, 2.848, 10.26], [8.163, 0.407, 7.089], [4.646, 3.076, 5.809], [1.44, 7.081, 9.349], [7.452, 6.398, 2.415]], "O": [[1.213, 10.706, 3.989], [10.049, 9.477, 3.362], [3.373, 1.091, 1.412], [5.579, 4.595, 5.186], [5.016, 8.926, 0.715], [6.329, 2.059, 1.259], [7.452, 7.034, 0.54], [5.819, 7.613, 9.717], [2.028, 3.26, 2.718], [1.504, 8.499, 8.116], [8.616, 2.883, 4.115], [0.157, 3.835, 9.173], [2.959, 7.997, 4.047], [10.109, 4.827, 5.925], [7.612, 8.731, 2.528], [6.703, 0.615, 8.159], [7.532, 6.573, 4.349], [0.103, 9.669, 10.057], [10.232, 11.072, 5.713], [8.819, 4.668, 8.484], [2.551, 5.757, 8.72], [0.012, 0.059, 8.177], [9.396, 5.292, 11.035], [9.364, 1.837, 7.115], [8.072, 10.392, 11.254], [7.4, 11.389, 5.451], [1.149, 5.776, 5.207], [0.615, 2.031, 5.869], [9.428, 6.487, 2.31], [11.151, 10.742, 0.792], [8.192, 1.475, 10.959], [2.047, 3.957, 11.535], [1.237, 6.114, 2.471], [11.247, 4.24, 3.459], [4.569, 3.539, 7.66], [4.51, 5.96, 0.126], [6.694, 9.085, 7.197], [11.03, 1.125, 3.297], [6.534, 6.107, 7.247], [0.025, 6.398, 10.495], [3.679, 5.382, 3.167], [5.637, 9.201, 4.423], [2.804, 9.979, 6.231], [0.274, 8.445, 5.514], [0.153, 1.687, 11.062], [9.741, 3.223, 1.398], [5.611, 3.601, 10.39], [5.423, 11.552, 11.102], [0.265, 8.179, 1.058], [4.595, 2.452, 3.689], [5.541, 7.173, 2.59], [11.311, 6.518, 8.06], [4.473, 10.817, 8.489], [9.117, 7.814, 6.311], [2.593, 9.779, 1.628], [3.89, 1.199, 5.952], [2.534, 1.821, 9.274], [6.891, 4.683, 2.045], [2.258, 7.957, 10.806], [8.138, 0.212, 2.154], [5.471, 11.009, 2.186], [8.911, 10.683, 8.231], [2.753, 3.701, 5.32], [2.597, 10.816, 10.923], [6.464, 2.29, 5.948], [8.867, 7.528, 9.008]]}}, "structure_relaxed_by_dft": {"cubic_cell_side_angstrom": 11.478, "positions_angstrom": {"Ga": [[5.723, 7.309, 0.011], [5.768, 9.038, 2.618], [7.542, 7.458, 7.475], [10.848, 10.916, 3.546], [10.861, 0.862, 6.407]], "La": [[4.862, 5.427, 9.14], [0.693, 4.115, 6.837], [4.365, 3.584, 1.529], [9.316, 8.731, 1.057], [6.352, 9.789, 9.425], [6.633, 1.473, 3.711], [7.905, 4.228, 6.276], [4.915, 10.367, 6.109], [7.764, 3.767, 11.328], [10.421, 6.48, 4.602], [10.054, 0.078, 10.052], [11.241, 5.385, 0.971], [8.211, 9.39, 4.693], [10.578, 8.92, 7.581], [4.718, 1.685, 9.314], [5.175, 6.619, 4.923], [2.087, 10.735, 8.568], [3.124, 7.288, 1.609], [2.357, 1.385, 4.004]], "Nb": [[10.177, 2.825, 3.072], [3.867, 10.928, 0.924], [1.968, 4.859, 3.753], [7.245, 0.43, 0.616], [0.988, 9.532, 0.177], [9.863, 5.772, 9.202], [1.738, 9.192, 4.874], [1.09, 2.92, 10.159], [7.826, 0.728, 7.117], [4.589, 3.01, 5.842], [1.471, 7.052, 9.184], [7.441, 6.32, 2.429]], "O": [[1.229, 10.598, 3.726], [10.059, 9.341, 3.16], [3.367, 1.123, 1.385], [5.677, 4.354, 5.128], [5.033, 8.898, 0.775], [6.38, 2.002, 1.315], [7.442, 6.983, 0.517], [5.772, 7.552, 9.661], [2.045, 3.271, 2.736], [1.609, 8.471, 7.941], [8.63, 2.797, 4.076], [11.363, 3.943, 9.118], [3.072, 8.1, 4.232], [10.098, 4.781, 6.037], [7.583, 8.596, 2.562], [6.822, 0.921, 8.658], [7.584, 6.249, 4.341], [0.118, 9.574, 9.875], [10.104, 11.074, 5.281], [8.568, 4.555, 8.648], [2.555, 5.657, 8.607], [11.398, 11.395, 7.897], [9.385, 5.41, 10.993], [9.34, 1.845, 7.066], [8.085, 10.346, 11.082], [7.115, 11.293, 5.544], [1.196, 5.726, 5.275], [0.613, 1.981, 5.682], [9.4, 6.441, 2.304], [11.047, 10.612, 0.699], [8.408, 1.507, 11.1], [1.804, 3.994, 11.474], [1.271, 6.202, 2.585], [11.241, 4.286, 3.508], [4.579, 3.454, 7.677], [4.457, 5.941, 0.173], [6.468, 8.946, 7.249], [11.075, 1.179, 2.98], [6.419, 6.043, 7.173], [0.069, 6.382, 10.345], [3.688, 5.382, 3.236], [5.817, 8.911, 4.531], [2.513, 10.292, 6.129], [0.17, 8.422, 5.447], [0.041, 1.633, 10.874], [9.734, 3.377, 1.387], [5.496, 3.547, 10.487], [5.464, 11.447, 11.198], [0.233, 8.027, 0.935], [4.608, 2.462, 3.622], [5.53, 7.071, 2.609], [11.269, 6.542, 7.955], [4.459, 10.853, 8.39], [8.958, 7.786, 6.226], [2.498, 9.64, 1.569], [4.126, 1.131, 5.755], [2.322, 2.001, 9.068], [6.814, 4.643, 1.915], [2.267, 7.924, 10.671], [7.938, 11.449, 2.263], [5.037, 10.802, 2.568], [8.662, 10.665, 7.94], [2.825, 3.654, 5.367], [2.609, 10.777, 10.852], [6.635, 2.199, 6.22], [8.847, 7.416, 8.893]]}}, "run_times": ["melt and quench on the learned potential PET-MAD-S 1.6 (with VASP's single points, to correct its pressure), 6 runs (97 to 102 atoms): 7,860 to 13,293 s each on 4 vCPUs (AMD EPYC).", "r²SCAN+rVV10 relaxation in VASP, 6 runs (97 to 102 atoms): 895 to 3,928 s each on 16 vCPUs (AMD EPYC, Intel Xeon).", "r²SCAN response to a field in VASP, 4 runs (97 to 102 atoms): 4,358 to 6,327 s each on 16 vCPUs (AMD EPYC).", "r²SCAN response to a field in VASP (again, by damped steps, as the Born charges had missed their sum rule) (102 atoms): 2,921 s on 16 vCPUs (Intel Xeon).", "r²SCAN+rVV10 force constants in VASP, 4 runs (97 to 102 atoms): 1,428 to 5,555 s each on 16 vCPUs (AMD EPYC, Intel Xeon).", "r²SCAN+rVV10 elastic constants in VASP, 6 runs (97 to 102 atoms): 3,448 to 7,439 s each on 16 vCPUs (AMD EPYC, Intel Xeon).", "HSE06 levels in VASP, 4 runs (97 to 102 atoms): 501 to 583 s each on 16 vCPUs (AMD EPYC, Intel Xeon).", "r²SCAN optical spectrum in VASP, 4 runs (97 to 102 atoms): 1,119 to 1,586 s each on 16 vCPUs (AMD EPYC, Intel Xeon)."]}